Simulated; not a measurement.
{"series": "Atoms on a site of W, beside a vacancy on a site of S, in monolayer WSSe", "what_changes": "what is put in", "about": "These values are gathered from the members' own records, and the series may have further members that aren't given here. A pair of members is compared in the methods that have both. The methods disagree on it if two put it in opposite orders, each by more than any stated margin, and it's otherwise too close to tell if one is within that margin. Signs are counted likewise. A percentage is null where the mean size is within the margin. Agreement between methods doesn't show that they're right.", "quantities": [{"quantity": "the neutral defect's formation energy, with every element from its own phase, in eV", "methods_and_checks": ["Plane-wave DFT, of single defects or pairs in free-standing monolayers, in cells of 72 to 252 sites at Γ, with no spin–orbit coupling. Each charge's lowest shape and spin was searched for, and charged cells are corrected to a lone defect. HSE06, r²SCAN+rVV10 and rev-vdW-DF2 are relaxed on their own lattices. The screened hybrid, whose exact exchange follows the sheet's screening, is a single point on HSE06's structure. X_Y is X on a site of Y, v a vacancy, ad an adatom and i an interstitial. The levels missed their lab check, by about 15% of the gap against 12 that were measured on substrates, and ordered those no better than chance. HSE06's type of doping was right in 24 of 26 cases. No formation energy was checked against a measurement."], "members": [{"member": "v_W–v_S", "HSE06": 7.61, "r²SCAN+rVV10": 7.15, "rev-vdW-DF2": 6.85}, {"member": "Nb_W–v_S", "HSE06": 2.36, "r²SCAN+rVV10": 2.38, "rev-vdW-DF2": 2.43}, {"member": "Re_W–v_S", "note": "Its reservoir is a metal that HSE06 suits poorly.", "HSE06": 4.13, "r²SCAN+rVV10": 4.25, "rev-vdW-DF2": 4.14}], "agreement": {"margin": 0.1, "all methods": {"on_each_member's_sign": {"agree": 3, "disagree": 0}, "on_each_pair's_order": {"agree": 3, "disagree": 0}}, "r²SCAN+rVV10 against HSE06": {"on_each_member's_sign": {"agree": 3, "disagree": 0}, "on_each_pair's_order": {"agree": 3, "disagree": 0}, "mean_difference": -0.107, "mean_absolute_difference_as_percent_of_the_mean_size": 4.3, "mean_absolute_difference_in_changes_between_members_as_percent_of_their_mean_size": 11.0}, "rev-vdW-DF2 against HSE06": {"on_each_member's_sign": {"agree": 3, "disagree": 0}, "on_each_pair's_order": {"agree": 3, "disagree": 0}, "mean_difference": -0.227, "mean_absolute_difference_as_percent_of_the_mean_size": 6.0, "mean_absolute_difference_in_changes_between_members_as_percent_of_their_mean_size": 15.8}}}, {"quantity": "the (+1/0) level, in eV above the middle of each method's own gap", "methods_and_checks": ["Plane-wave DFT, of single defects or pairs in free-standing monolayers, in cells of 72 to 252 sites at Γ, with no spin–orbit coupling. Each charge's lowest shape and spin was searched for, and charged cells are corrected to a lone defect. HSE06, r²SCAN+rVV10 and rev-vdW-DF2 are relaxed on their own lattices. The screened hybrid, whose exact exchange follows the sheet's screening, is a single point on HSE06's structure. X_Y is X on a site of Y, v a vacancy, ad an adatom and i an interstitial. The levels missed their lab check, by about 15% of the gap against 12 that were measured on substrates, and ordered those no better than chance. HSE06's type of doping was right in 24 of 26 cases. No formation energy was checked against a measurement."], "members": [{"member": "v_W–v_S", "note": "HSE06's gap is 2.24 eV. At the charge +1 the same atoms were 0.4 eV lower as another defect, in HSE06, which isn't counted.", "HSE06": -1.51, "screened hybrid": -1.46, "r²SCAN+rVV10": -1.41, "rev-vdW-DF2": -1.39}, {"member": "Nb_W–v_S", "note": "HSE06's gap is 2.24 eV.", "HSE06": -1.34, "screened hybrid": -1.28, "r²SCAN+rVV10": -1.19, "rev-vdW-DF2": -1.15}, {"member": "Re_W–v_S", "note": "HSE06's gap is 2.24 eV.", "HSE06": -0.51, "screened hybrid": -0.49, "r²SCAN+rVV10": -0.46, "rev-vdW-DF2": -0.42}], "agreement": {"margin": 0.1, "all methods": {"on_each_member's_sign": {"agree": 3, "disagree": 0}, "on_each_pair's_order": {"agree": 3, "disagree": 0}}, "screened hybrid against HSE06": {"on_each_member's_sign": {"agree": 3, "disagree": 0}, "on_each_pair's_order": {"agree": 3, "disagree": 0}, "mean_difference": 0.0433, "mean_absolute_difference_as_percent_of_the_mean_size": 3.9, "mean_absolute_difference_in_changes_between_members_as_percent_of_their_mean_size": 4.0}, "r²SCAN+rVV10 against HSE06": {"on_each_member's_sign": {"agree": 3, "disagree": 0}, "on_each_pair's_order": {"agree": 3, "disagree": 0}, "mean_difference": 0.1, "mean_absolute_difference_as_percent_of_the_mean_size": 8.9, "mean_absolute_difference_in_changes_between_members_as_percent_of_their_mean_size": 10.0}, "rev-vdW-DF2 against HSE06": {"on_each_member's_sign": {"agree": 3, "disagree": 0}, "on_each_pair's_order": {"agree": 3, "disagree": 0}, "mean_difference": 0.133, "mean_absolute_difference_as_percent_of_the_mean_size": 11.9, "mean_absolute_difference_in_changes_between_members_as_percent_of_their_mean_size": 10.0}}}, {"quantity": "the (0/-1) level, in eV above the middle of each method's own gap", "methods_and_checks": ["Plane-wave DFT, of single defects or pairs in free-standing monolayers, in cells of 72 to 252 sites at Γ, with no spin–orbit coupling. Each charge's lowest shape and spin was searched for, and charged cells are corrected to a lone defect. HSE06, r²SCAN+rVV10 and rev-vdW-DF2 are relaxed on their own lattices. The screened hybrid, whose exact exchange follows the sheet's screening, is a single point on HSE06's structure. X_Y is X on a site of Y, v a vacancy, ad an adatom and i an interstitial. The levels missed their lab check, by about 15% of the gap against 12 that were measured on substrates, and ordered those no better than chance. HSE06's type of doping was right in 24 of 26 cases. No formation energy was checked against a measurement."], "members": [{"member": "v_W–v_S", "note": "HSE06's gap is 2.24 eV. At the charge -1 the same atoms were 0.5 eV lower as another defect, in r²SCAN+rVV10's rough search, which isn't counted.", "HSE06": 0.13, "screened hybrid": 0.15, "r²SCAN+rVV10": 0.16, "rev-vdW-DF2": 0.16}, {"member": "Nb_W–v_S", "note": "HSE06's gap is 2.24 eV.", "HSE06": -0.39, "screened hybrid": -0.36, "r²SCAN+rVV10": -0.32, "rev-vdW-DF2": -0.35}, {"member": "Re_W–v_S", "note": "HSE06's gap is 2.24 eV.", "HSE06": 0.68, "screened hybrid": 0.71, "r²SCAN+rVV10": 0.7, "rev-vdW-DF2": 0.62}], "agreement": {"margin": 0.1, "all methods": {"on_each_member's_sign": {"agree": 3, "disagree": 0}, "on_each_pair's_order": {"agree": 3, "disagree": 0}}, "screened hybrid against HSE06": {"on_each_member's_sign": {"agree": 3, "disagree": 0}, "on_each_pair's_order": {"agree": 3, "disagree": 0}, "mean_difference": 0.0267, "mean_absolute_difference_as_percent_of_the_mean_size": 6.7, "mean_absolute_difference_in_changes_between_members_as_percent_of_their_mean_size": 0.9}, "r²SCAN+rVV10 against HSE06": {"on_each_member's_sign": {"agree": 3, "disagree": 0}, "on_each_pair's_order": {"agree": 3, "disagree": 0}, "mean_difference": 0.04, "mean_absolute_difference_as_percent_of_the_mean_size": 10.0, "mean_absolute_difference_in_changes_between_members_as_percent_of_their_mean_size": 4.7}, "rev-vdW-DF2 against HSE06": {"on_each_member's_sign": {"agree": 3, "disagree": 0}, "on_each_pair's_order": {"agree": 3, "disagree": 0}, "mean_difference": 0.00333, "mean_absolute_difference_as_percent_of_the_mean_size": 10.8, "mean_absolute_difference_in_changes_between_members_as_percent_of_their_mean_size": 9.3}}}]}